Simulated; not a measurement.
{"formula": "Pd3Zn2Al", "space_group": "P-3m1", "property": "core-level shift in X-ray photoemission", "of": {"line": "Zn 2p", "reference": "zinc, in space group 194"}, "method": {"name": "r²SCAN without spin–orbit coupling, with a core electron lifted to the Fermi level on one atom in a supercell of 48 atoms, and the valence electrons relaxed (ΔSCF). Our own script subtracts the reference crystal's result", "program": "VASP 6.6.1", "known_error": "In our tests on 43 lines of metals it missed the measured shifts by 0.3 eV on average, and Pd's and Pt's in intermetallics were about 0.6 too high."}, "notes": ["A positive shift is a higher binding energy than the reference's. The initial-state part is from the level's depth in the ground state, and the screening part is positive where the hole is screened less well than in the reference. Satellites, vibrations and surfaces are left out.", "The level's depth is from the crystal's own cell, and the screening part from two runs of the supercell with the same settings, with the hole and without. There the hole's atom is a species of its own, and the others may have softer PAW files.", "The reference was calculated at its measured structure."], "values": {"binding_energy_from_the_fermi_level_eV": 1021.48, "binding_energy_shift_eV": -0.32, "initial_state_part_eV": -0.52, "screening_part_eV": 0.2, "counted_from": "the Fermi level", "reference_counted_from": "the Fermi level"}, "structure": {"cell": {"a": 4.293, "c": 5.266}, "sites": [["Pd", "1a", 0, 0, 0], ["Pd", "2d", "1/3", "2/3", 0.3412], ["Zn", "2d", "1/3", "2/3", 0.8397], ["Al", "1b", 0, 0, 0.5]], "relaxed_in": "r²SCAN", "starting_structure": "a calculated one from the Alexandria database"}, "ground_state": {"method": "r²SCAN", "program": "our DFT code", "energy_above_hull_meV_per_atom": 13, "magnetic_order": "none"}, "run_times": {"this_property": ["VASP, r²SCAN ground state with its core levels, 2 runs: 24 s (2 atoms, 8,750 k-points) and 69 s (6 atoms, 1,152 k-points) on 16 vCPUs (AMD EPYC).", "VASP, r²SCAN ΔSCF core-level binding energy from a ground state and a core-hole run, 2 runs: 4.3 min (36 atoms, 4×4×4 k-mesh) and 4.3 min (48 atoms, 36 k-points) on 16 vCPUs (AMD EPYC).", "Together these used 2.7 vCPU-hours.", "Its runs, timed or not, include those on its reference."]}}